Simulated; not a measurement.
{"series": "On amorphous AlF₃, M(CH₃)₃ hands one CH₃ to one Al atom, and leaves with one of the surface's halogen atoms", "what_changes": "the central atom M", "about": "These values are gathered from the members' own records, and the series may have further members that aren't given here. A pair of members is compared in the methods that have both. The methods disagree on it if two put it in opposite orders, each by more than any stated margin, and it's otherwise too close to tell if one is within that margin. Signs are counted likewise. A percentage is null where the mean size is within the margin. Agreement between methods doesn't show that they're right.", "quantities": [{"quantity": "the barrier from the lowest earlier minimum on the surface to the saddle, in eV", "methods_and_checks": ["A model of a step in thermal atomic layer etching. Materials and reagents are varied systematically, so this pair needn't be a known or workable etch. A star marks what is bound to the surface. Each gas is the one written molecule, though some would condense or form dimers, as those of Al and Ga do strongly. Plane-wave PAW DFT on slabs in the DFT code, with no zero-point terms. A learned potential proposed the structures, r²SCAN+rVV10 converged them, and any other method is a single point on those. This sort missed our check against the temperatures at which chlorosilanes begin to exchange Cl for F on fluoride powders, which tests only an order. Over 14 cases, the path's highest point over the free reagent in r²SCAN+rVV10 put 16 of 22 like pairs (73%) in the measured order, where the mark was 75% and chance gives 50%. No other reagent or sort of surface was tested. Si(CH₃)₄, which doesn't react, lay above SiCl₄ on 5 of the 5 fluorides that have both values, where the mark was 5 of 6. No single step's measured barrier was found. RPBE has no dispersion term, so can put a state that dispersion binds, as it does a large adsorbed molecule, far too high. The methods' agreement is therefore also counted without it. A search with twice the effort and another seed led DFT to a highest saddle or a product over 0.1 eV lower in 8 of 28 repeated cases (by up to 1.19 eV), and to another sort of outcome in 3. On bare oxides alone, it found a lower one in 4 of 7. "], "members": [{"member": "Al", "note": "F* + Al(CH₃)₃ → CH₃* + AlF(CH₃)₂. Al goes to a terminal F of the same Al atom. The Al–F bond is already made at the path's start, and its forming may have a barrier. In r²SCAN+rVV10 this path's own products lie 0.5 eV above the saddle. Its own record lists a doubt.", "r²SCAN+rVV10": 0.16, "HSE06-D3(BJ)": 0.17, "rev-vdW-DF2": 0.1, "RPBE": 0.2, "ωB97M-V": 0.09}, {"member": "B", "note": "F* + B(CH₃)₃ → CH₃* + BF(CH₃)₂. B goes to a terminal F of the same Al atom. No path was converged up to one of its minima, so a higher saddle may lie there. Its own record lists a doubt.", "r²SCAN+rVV10": 1.02, "HSE06-D3(BJ)": 1.05, "rev-vdW-DF2": 0.95, "RPBE": 0.79, "ωB97M-V": 1.0}], "agreement": {"margin": 0.03, "all methods but RPBE": {"on_each_member's_sign": {"agree": 2, "disagree": 0}, "on_each_pair's_order": {"agree": 1, "disagree": 0}}, "all methods": {"on_each_member's_sign": {"agree": 2, "disagree": 0}, "on_each_pair's_order": {"agree": 1, "disagree": 0}}, "HSE06-D3(BJ) against r²SCAN+rVV10": {"on_each_member's_sign": {"agree": 2, "disagree": 0}, "on_each_pair's_order": {"agree": 1, "disagree": 0}, "mean_difference": 0.02, "mean_absolute_difference_as_percent_of_the_mean_size": 3.4, "mean_absolute_difference_in_changes_between_members_as_percent_of_their_mean_size": 2.3}, "rev-vdW-DF2 against r²SCAN+rVV10": {"on_each_member's_sign": {"agree": 2, "disagree": 0}, "on_each_pair's_order": {"agree": 1, "disagree": 0}, "mean_difference": -0.065, "mean_absolute_difference_as_percent_of_the_mean_size": 11.0, "mean_absolute_difference_in_changes_between_members_as_percent_of_their_mean_size": 1.2}, "ωB97M-V against r²SCAN+rVV10": {"on_each_member's_sign": {"agree": 2, "disagree": 0}, "on_each_pair's_order": {"agree": 1, "disagree": 0}, "mean_difference": -0.045, "mean_absolute_difference_as_percent_of_the_mean_size": 7.6, "mean_absolute_difference_in_changes_between_members_as_percent_of_their_mean_size": 5.8}, "RPBE against r²SCAN+rVV10": {"on_each_member's_sign": {"agree": 2, "disagree": 0}, "on_each_pair's_order": {"agree": 1, "disagree": 0}, "mean_difference": -0.095, "mean_absolute_difference_as_percent_of_the_mean_size": 22.9, "mean_absolute_difference_in_changes_between_members_as_percent_of_their_mean_size": 31.4}}}, {"quantity": "the largest rise on the whole way from the reactants to the products, any desorption included, in eV", "methods_and_checks": ["A model of a step in thermal atomic layer etching. Materials and reagents are varied systematically, so this pair needn't be a known or workable etch. A star marks what is bound to the surface. Each gas is the one written molecule, though some would condense or form dimers, as those of Al and Ga do strongly. Plane-wave PAW DFT on slabs in the DFT code, with no zero-point terms. A learned potential proposed the structures, r²SCAN+rVV10 converged them, and any other method is a single point on those. This sort missed our check against the temperatures at which chlorosilanes begin to exchange Cl for F on fluoride powders, which tests only an order. Over 14 cases, the path's highest point over the free reagent in r²SCAN+rVV10 put 16 of 22 like pairs (73%) in the measured order, where the mark was 75% and chance gives 50%. No other reagent or sort of surface was tested. Si(CH₃)₄, which doesn't react, lay above SiCl₄ on 5 of the 5 fluorides that have both values, where the mark was 5 of 6. No single step's measured barrier was found. RPBE has no dispersion term, so can put a state that dispersion binds, as it does a large adsorbed molecule, far too high. The methods' agreement is therefore also counted without it. A search with twice the effort and another seed led DFT to a highest saddle or a product over 0.1 eV lower in 8 of 28 repeated cases (by up to 1.19 eV), and to another sort of outcome in 3. On bare oxides alone, it found a lower one in 4 of 7. "], "members": [{"member": "Al", "note": "F* + Al(CH₃)₃ → CH₃* + AlF(CH₃)₂. Al goes to a terminal F of the same Al atom. The Al–F bond is already made at the path's start, and its forming may have a barrier. In r²SCAN+rVV10 this path's own products lie 0.5 eV above the saddle. In r²SCAN+rVV10 it is the leaving molecule's desorption (with any later settling of the surface), after the exchange, from the most strongly bound state that a separate search found, into which no path was calculated. Along the path alone it's 1.30 eV. Its own record lists a doubt.", "r²SCAN+rVV10": 2.36, "HSE06-D3(BJ)": 2.21, "rev-vdW-DF2": 2.01, "RPBE": 1.13, "ωB97M-V": 2.28}, {"member": "B", "note": "F* + B(CH₃)₃ → CH₃* + BF(CH₃)₂. B goes to a terminal F of the same Al atom. No path was converged up to one of its minima, so a higher saddle may lie there. Its own record lists a doubt.", "r²SCAN+rVV10": 1.02, "HSE06-D3(BJ)": 1.05, "rev-vdW-DF2": 0.95, "RPBE": 1.06, "ωB97M-V": 1.0}], "agreement": {"margin": 0.03, "all methods but RPBE": {"on_each_member's_sign": {"agree": 2, "disagree": 0}, "on_each_pair's_order": {"agree": 1, "disagree": 0}}, "all methods": {"on_each_member's_sign": {"agree": 2, "disagree": 0}, "on_each_pair's_order": {"agree": 1, "disagree": 0}}, "HSE06-D3(BJ) against r²SCAN+rVV10": {"on_each_member's_sign": {"agree": 2, "disagree": 0}, "on_each_pair's_order": {"agree": 1, "disagree": 0}, "mean_difference": -0.06, "mean_absolute_difference_as_percent_of_the_mean_size": 5.3, "mean_absolute_difference_in_changes_between_members_as_percent_of_their_mean_size": 13.4}, "rev-vdW-DF2 against r²SCAN+rVV10": {"on_each_member's_sign": {"agree": 2, "disagree": 0}, "on_each_pair's_order": {"agree": 1, "disagree": 0}, "mean_difference": -0.21, "mean_absolute_difference_as_percent_of_the_mean_size": 12.4, "mean_absolute_difference_in_changes_between_members_as_percent_of_their_mean_size": 20.9}, "ωB97M-V against r²SCAN+rVV10": {"on_each_member's_sign": {"agree": 2, "disagree": 0}, "on_each_pair's_order": {"agree": 1, "disagree": 0}, "mean_difference": -0.05, "mean_absolute_difference_as_percent_of_the_mean_size": 3.0, "mean_absolute_difference_in_changes_between_members_as_percent_of_their_mean_size": 4.5}, "RPBE against r²SCAN+rVV10": {"on_each_member's_sign": {"agree": 2, "disagree": 0}, "on_each_pair's_order": {"agree": 1, "disagree": 0}, "mean_difference": -0.595, "mean_absolute_difference_as_percent_of_the_mean_size": 37.6, "mean_absolute_difference_in_changes_between_members_as_percent_of_their_mean_size": 94.8}}}, {"quantity": "the saddle's energy from the gas, in eV", "methods_and_checks": ["A model of a step in thermal atomic layer etching. Materials and reagents are varied systematically, so this pair needn't be a known or workable etch. A star marks what is bound to the surface. Each gas is the one written molecule, though some would condense or form dimers, as those of Al and Ga do strongly. Plane-wave PAW DFT on slabs in the DFT code, with no zero-point terms. A learned potential proposed the structures, r²SCAN+rVV10 converged them, and any other method is a single point on those. This sort missed our check against the temperatures at which chlorosilanes begin to exchange Cl for F on fluoride powders, which tests only an order. Over 14 cases, the path's highest point over the free reagent in r²SCAN+rVV10 put 16 of 22 like pairs (73%) in the measured order, where the mark was 75% and chance gives 50%. No other reagent or sort of surface was tested. Si(CH₃)₄, which doesn't react, lay above SiCl₄ on 5 of the 5 fluorides that have both values, where the mark was 5 of 6. No single step's measured barrier was found. RPBE has no dispersion term, so can put a state that dispersion binds, as it does a large adsorbed molecule, far too high. The methods' agreement is therefore also counted without it. A search with twice the effort and another seed led DFT to a highest saddle or a product over 0.1 eV lower in 8 of 28 repeated cases (by up to 1.19 eV), and to another sort of outcome in 3. On bare oxides alone, it found a lower one in 4 of 7. "], "members": [{"member": "Al", "note": "F* + Al(CH₃)₃ → CH₃* + AlF(CH₃)₂. Al goes to a terminal F of the same Al atom. The Al–F bond is already made at the path's start, and its forming may have a barrier. In r²SCAN+rVV10 this path's own products lie 0.5 eV above the saddle. Its own record lists a doubt.", "r²SCAN+rVV10": -0.72, "HSE06-D3(BJ)": -0.65, "rev-vdW-DF2": -0.53, "RPBE": 0.02, "ωB97M-V": -0.68}, {"member": "B", "note": "F* + B(CH₃)₃ → CH₃* + BF(CH₃)₂. B goes to a terminal F of the same Al atom. No path was converged up to one of its minima, so a higher saddle may lie there. Its own record lists a doubt.", "r²SCAN+rVV10": 0.38, "HSE06-D3(BJ)": 0.47, "rev-vdW-DF2": 0.46, "RPBE": 1.06, "ωB97M-V": 0.38}], "agreement": {"margin": 0.03, "all methods but RPBE": {"on_each_member's_sign": {"agree": 2, "disagree": 0}, "on_each_pair's_order": {"agree": 1, "disagree": 0}}, "all methods": {"on_each_member's_sign": {"agree": 1, "disagree": 0, "too_close_to_tell": 1}, "on_each_pair's_order": {"agree": 1, "disagree": 0}}, "HSE06-D3(BJ) against r²SCAN+rVV10": {"on_each_member's_sign": {"agree": 2, "disagree": 0}, "on_each_pair's_order": {"agree": 1, "disagree": 0}, "mean_difference": 0.08, "mean_absolute_difference_as_percent_of_the_mean_size": 14.5, "mean_absolute_difference_in_changes_between_members_as_percent_of_their_mean_size": 1.8}, "rev-vdW-DF2 against r²SCAN+rVV10": {"on_each_member's_sign": {"agree": 2, "disagree": 0}, "on_each_pair's_order": {"agree": 1, "disagree": 0}, "mean_difference": 0.135, "mean_absolute_difference_as_percent_of_the_mean_size": 24.5, "mean_absolute_difference_in_changes_between_members_as_percent_of_their_mean_size": 10.0}, "ωB97M-V against r²SCAN+rVV10": {"on_each_member's_sign": {"agree": 2, "disagree": 0}, "on_each_pair's_order": {"agree": 1, "disagree": 0}, "mean_difference": 0.02, "mean_absolute_difference_as_percent_of_the_mean_size": 3.6, "mean_absolute_difference_in_changes_between_members_as_percent_of_their_mean_size": 3.6}, "RPBE against r²SCAN+rVV10": {"on_each_member's_sign": {"agree": 1, "disagree": 0, "too_close_to_tell": 1}, "on_each_pair's_order": {"agree": 1, "disagree": 0}, "mean_difference": 0.71, "mean_absolute_difference_as_percent_of_the_mean_size": 129.1, "mean_absolute_difference_in_changes_between_members_as_percent_of_their_mean_size": 5.5}}}, {"quantity": "the adsorption energy, in eV", "methods_and_checks": ["A model of a step in thermal atomic layer etching. Materials and reagents are varied systematically, so this pair needn't be a known or workable etch. A star marks what is bound to the surface. Each gas is the one written molecule, though some would condense or form dimers, as those of Al and Ga do strongly. Plane-wave PAW DFT on slabs in the DFT code, with no zero-point terms. A learned potential proposed the structures, r²SCAN+rVV10 converged them, and any other method is a single point on those. This sort missed our check against the temperatures at which chlorosilanes begin to exchange Cl for F on fluoride powders, which tests only an order. Over 14 cases, the path's highest point over the free reagent in r²SCAN+rVV10 put 16 of 22 like pairs (73%) in the measured order, where the mark was 75% and chance gives 50%. No other reagent or sort of surface was tested. Si(CH₃)₄, which doesn't react, lay above SiCl₄ on 5 of the 5 fluorides that have both values, where the mark was 5 of 6. No single step's measured barrier was found. RPBE has no dispersion term, so can put a state that dispersion binds, as it does a large adsorbed molecule, far too high. The methods' agreement is therefore also counted without it. A search with twice the effort and another seed led DFT to a highest saddle or a product over 0.1 eV lower in 8 of 28 repeated cases (by up to 1.19 eV), and to another sort of outcome in 3. On bare oxides alone, it found a lower one in 4 of 7. "], "members": [{"member": "Al", "note": "F* + Al(CH₃)₃ → CH₃* + AlF(CH₃)₂. The gas is bound as an adduct, by its Al to the surface's F. Its own record lists a doubt.", "r²SCAN+rVV10": -1.15, "HSE06-D3(BJ)": -1.05, "rev-vdW-DF2": -0.94, "RPBE": -0.33, "ωB97M-V": -1.09}, {"member": "B", "note": "F* + B(CH₃)₃ → CH₃* + BF(CH₃)₂. Its own record lists a doubt.", "r²SCAN+rVV10": -0.64, "HSE06-D3(BJ)": -0.58, "rev-vdW-DF2": -0.49, "RPBE": 0.27, "ωB97M-V": -0.62}], "agreement": {"margin": 0.03, "all methods but RPBE": {"on_each_member's_sign": {"agree": 2, "disagree": 0}, "on_each_pair's_order": {"agree": 1, "disagree": 0}}, "all methods": {"on_each_member's_sign": {"agree": 1, "disagree": 1}, "on_each_pair's_order": {"agree": 1, "disagree": 0}}, "HSE06-D3(BJ) against r²SCAN+rVV10": {"on_each_member's_sign": {"agree": 2, "disagree": 0}, "on_each_pair's_order": {"agree": 1, "disagree": 0}, "mean_difference": 0.08, "mean_absolute_difference_as_percent_of_the_mean_size": 8.9, "mean_absolute_difference_in_changes_between_members_as_percent_of_their_mean_size": 7.8}, "rev-vdW-DF2 against r²SCAN+rVV10": {"on_each_member's_sign": {"agree": 2, "disagree": 0}, "on_each_pair's_order": {"agree": 1, "disagree": 0}, "mean_difference": 0.18, "mean_absolute_difference_as_percent_of_the_mean_size": 20.1, "mean_absolute_difference_in_changes_between_members_as_percent_of_their_mean_size": 11.8}, "ωB97M-V against r²SCAN+rVV10": {"on_each_member's_sign": {"agree": 2, "disagree": 0}, "on_each_pair's_order": {"agree": 1, "disagree": 0}, "mean_difference": 0.04, "mean_absolute_difference_as_percent_of_the_mean_size": 4.5, "mean_absolute_difference_in_changes_between_members_as_percent_of_their_mean_size": 7.8}, "RPBE against r²SCAN+rVV10": {"on_each_member's_sign": {"agree": 1, "disagree": 1}, "on_each_pair's_order": {"agree": 1, "disagree": 0}, "mean_difference": 0.865, "mean_absolute_difference_as_percent_of_the_mean_size": 96.6, "mean_absolute_difference_in_changes_between_members_as_percent_of_their_mean_size": 17.6}}}, {"quantity": "the reaction energy, in eV", "methods_and_checks": ["A model of a step in thermal atomic layer etching. Materials and reagents are varied systematically, so this pair needn't be a known or workable etch. A star marks what is bound to the surface. Each gas is the one written molecule, though some would condense or form dimers, as those of Al and Ga do strongly. Plane-wave PAW DFT on slabs in the DFT code, with no zero-point terms. A learned potential proposed the structures, r²SCAN+rVV10 converged them, and any other method is a single point on those. This sort missed our check against the temperatures at which chlorosilanes begin to exchange Cl for F on fluoride powders, which tests only an order. Over 14 cases, the path's highest point over the free reagent in r²SCAN+rVV10 put 16 of 22 like pairs (73%) in the measured order, where the mark was 75% and chance gives 50%. No other reagent or sort of surface was tested. Si(CH₃)₄, which doesn't react, lay above SiCl₄ on 5 of the 5 fluorides that have both values, where the mark was 5 of 6. No single step's measured barrier was found. RPBE has no dispersion term, so can put a state that dispersion binds, as it does a large adsorbed molecule, far too high. The methods' agreement is therefore also counted without it. A search with twice the effort and another seed led DFT to a highest saddle or a product over 0.1 eV lower in 8 of 28 repeated cases (by up to 1.19 eV), and to another sort of outcome in 3. On bare oxides alone, it found a lower one in 4 of 7. "], "members": [{"member": "Al", "note": "F* + Al(CH₃)₃ → CH₃* + AlF(CH₃)₂. Its own record lists a doubt.", "r²SCAN+rVV10": -0.22, "HSE06-D3(BJ)": -0.24, "rev-vdW-DF2": -0.29, "RPBE": -0.25, "ωB97M-V": -0.26}, {"member": "B", "note": "F* + B(CH₃)₃ → CH₃* + BF(CH₃)₂. Its own record lists a doubt.", "r²SCAN+rVV10": 0.31, "HSE06-D3(BJ)": 0.25, "rev-vdW-DF2": 0.24, "RPBE": 0.24, "ωB97M-V": 0.25}], "agreement": {"margin": 0.03, "all methods but RPBE": {"on_each_member's_sign": {"agree": 2, "disagree": 0}, "on_each_pair's_order": {"agree": 1, "disagree": 0}}, "all methods": {"on_each_member's_sign": {"agree": 2, "disagree": 0}, "on_each_pair's_order": {"agree": 1, "disagree": 0}}, "HSE06-D3(BJ) against r²SCAN+rVV10": {"on_each_member's_sign": {"agree": 2, "disagree": 0}, "on_each_pair's_order": {"agree": 1, "disagree": 0}, "mean_difference": -0.04, "mean_absolute_difference_as_percent_of_the_mean_size": 15.1, "mean_absolute_difference_in_changes_between_members_as_percent_of_their_mean_size": 7.5}, "rev-vdW-DF2 against r²SCAN+rVV10": {"on_each_member's_sign": {"agree": 2, "disagree": 0}, "on_each_pair's_order": {"agree": 1, "disagree": 0}, "mean_difference": -0.07, "mean_absolute_difference_as_percent_of_the_mean_size": 26.4, "mean_absolute_difference_in_changes_between_members_as_percent_of_their_mean_size": 0.0}, "ωB97M-V against r²SCAN+rVV10": {"on_each_member's_sign": {"agree": 2, "disagree": 0}, "on_each_pair's_order": {"agree": 1, "disagree": 0}, "mean_difference": -0.05, "mean_absolute_difference_as_percent_of_the_mean_size": 18.9, "mean_absolute_difference_in_changes_between_members_as_percent_of_their_mean_size": 3.8}, "RPBE against r²SCAN+rVV10": {"on_each_member's_sign": {"agree": 2, "disagree": 0}, "on_each_pair's_order": {"agree": 1, "disagree": 0}, "mean_difference": -0.05, "mean_absolute_difference_as_percent_of_the_mean_size": 18.9, "mean_absolute_difference_in_changes_between_members_as_percent_of_their_mean_size": 7.5}}}]}